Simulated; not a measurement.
{"material": "Nb₃In on diamond(110)", "family": "contacts to diamond", "design": {"semiconductor": "diamond", "face": "(110)", "contact": "Nb3In", "termination": null}, "name": "Nb₃In on diamond(110)", "semiconductor": "diamond", "semiconductor_face": "(110)", "contact": "Nb3In", "contact_structure": "relaxed from COD 1538629", "contact_space_group": "Pm-3n", "spin": "none, so any magnetic order is left out", "terminating_element": null, "segregated_element": null, "method": "Periodic cells of alternating semiconductor and contact, each with two interfaces and its own orientation of the contact, which takes the strain. The learned potential PET-MAD chose each cell's endings and arrangement. Our DFT code then relaxed all but the semiconductor's middle in r²SCAN (PAW, 480 eV). A barrier joins r²SCAN's Fermi level to the bulk's HSE06 band edges through the electrostatic potential in that middle, with spin–orbit coupling in the valence edge. It and the interface energy are means of the cell's two interfaces. The interface energy is against the bulk semiconductor and the strained contact, whose strain energy is the learned potential's, at the chemical potentials given, which are in the middle of any range that is left free, and against the pure element for any added atoms. That with no reservoir has each cell at the potentials that favour it least, of those that the two crystals allow. A relaxation has settled once its forces are under 0.12 eV/Å and the next step promises under 0.03 eV, or once they are under 0.35 eV/Å and two steps have gained under 0.03 eV.", "check_against_measurements": {"summary": "This method failed its comparison with measurements on such contacts. Against published hole barriers of 38 contacts on bare or terminated diamond, it was 0.62 eV off (root mean square), and 0.31 eV too high on average. The difference between two contacts or terminations was 0.66 eV off, which ties with the 0.67 eV of predicting none. Compounds and interface energies are unchecked. That comparison came before terminated faces were made to keep their order, and a rerun of most of those cases was no better. The calculated gap is 5.30 eV, against a measured 5.47 (as quoted by Baumann and Nemanich, Journal of Applied Physics 83, 2072, 1998). So these values are this method's, and aren't known to be a real contact's.", "properties": {}}, "notes": ["with one cell, the barrier is that of the arrangement found, and another search could give a different one", "every interface is clean and at 0 K; the search lets the outer 3 to 4 Å of each crystal mix, which for a reactive metal can take up most or all of the contact, as that may be only 11 Å thick", "the search is short and can miss the lowest arrangement, and the barriers have no image lowering or band bending", "the k-mesh is shifted to leave out the zone's centre, so states at a band's very edge aren't sampled; a negative barrier means that the Fermi level lies in the band, and its size is rough", "VASP supplied the band edges' small steps from the k-mesh to the true extrema, and the spin–orbit shift"], "electron_barrier_eV": 4.38, "hole_barrier_eV": 0.91, "hse06_band_gap_eV": 5.3, "interface_energy_J_per_m2": 3.05, "interface_energy_with_no_reservoir_J_per_m2": 3.06, "values_are": "means over the cells", "cells_without_a_result": 0, "barrier_standard_error_eV": 0.14, "barrier_standard_error_is": "from the 0.14 eV by which such a contact's cells usually scatter", "chemical_potentials_against_the_elements_eV": {"C": 0.0, "Nb": -0.03, "In": -0.1}, "cells": [{"contact_face": "(110)", "contact_strains_percent": [-5.1, -5.1], "area_angstrom2": 35.9, "formula": "C104In6Nb20", "electron_barrier_eV": 4.38, "hole_barrier_eV": 0.91, "interface_energy_J_per_m2": 3.05, "k_mesh": [6, 4, 1], "largest_force_eV_per_angstrom": 0.304, "relaxation_settled": true, "thickest_mixed_layer_angstrom": 0.0, "contact_atoms": 26, "contact_atoms_over_3.6_angstrom_from_the_semiconductors": 14, "structure_from_the_learned_potential": {"lattice_angstrom": [[5.035, 0.0, 0.0], [0.0, 7.121, 0.0], [-1.267, -1.344, 29.844]], "species": ["Nb", "Nb", "In", "In", "Nb", "Nb", "Nb", "Nb", "C", "C", "C", "C", "C", "C", "C", "C", "C", "C", "C", "C", "C", "C", "C", "C", "C", "C", "C", "C", "C", "C", "C", "C", "C", "C", "C", "C", "C", "C", "C", "C", "C", "C", "C", "C", "C", "C", "C", "C", "C", "C", "C", "C", "C", "C", "C", "C", "C", "C", "C", "C", "C", "C", "C", "C", "C", "C", "C", "C", "C", "C", "C", "C", "C", "C", "C", "C", "C", "C", "C", "C", "C", "C", "C", "C", "C", "C", "C", "C", "C", "C", "C", "C", "C", "C", "C", "C", "C", "C", "C", "C", "C", "C", "C", "C", "C", "C", "C", "C", "C", "C", "C", "C", "Nb", "Nb", "Nb", "Nb", "In", "In", "Nb", "Nb", "Nb", "Nb", "Nb", "Nb", "In", "In", "Nb", "Nb", "Nb", "Nb"], "cartesian_positions_angstrom": [[3.782, 0.226, -11.31], [1.257, 2.04, -11.237], [1.262, 6.247, -10.339], [3.774, 3.103, -10.258], [3.779, 5.689, -8.882], [1.258, 3.732, -8.726], [2.52, 1.061, -8.604], [0.001, 1.065, -8.605], [1.261, 5.368, -6.971], [5.029, 6.226, -6.956], [2.526, 6.23, -6.957], [0.024, 2.652, -6.928], [2.492, 2.653, -6.928], [3.776, 1.818, -6.887], [3.776, 5.399, -6.826], [1.258, 1.787, -6.836], [2.507, 3.581, -5.698], [0.007, 3.572, -5.691], [1.254, 4.465, -5.692], [3.778, 4.432, -5.684], [5.034, 0.012, -5.664], [2.516, 0.016, -5.664], [3.777, 0.893, -5.657], [1.256, 0.875, -5.629], [1.261, 5.345, -4.409], [5.028, 6.224, -4.41], [2.526, 6.226, -4.411], [2.515, 2.678, -4.413], [-0.004, 2.667, -4.407], [3.77, 1.782, -4.401], [3.776, 5.326, -4.407], [1.259, 1.787, -4.393], [0.0, 0.0, -3.147], [3.777, 4.451, -3.147], [0.0, 3.561, -3.147], [3.777, 0.89, -3.147], [2.518, 0.0, -3.147], [1.259, 4.451, -3.147], [2.518, 3.561, -3.147], [1.259, 0.89, -3.147], [1.259, 1.78, -1.888], [0.0, 6.231, -1.888], [1.259, 5.341, -1.888], [0.0, 2.67, -1.888], [3.777, 1.78, -1.888], [2.518, 6.231, -1.888], [3.777, 5.341, -1.888], [2.518, 2.67, -1.888], [2.518, 3.561, -0.629], [1.259, 0.89, -0.629], [2.518, 0.0, -0.629], [1.259, 4.451, -0.629], [0.0, 3.561, -0.629], [3.777, 0.89, -0.629], [0.0, 0.0, -0.629], [3.777, 4.451, -0.629], [3.777, 5.341, 0.629], [2.518, 2.67, 0.629], [3.777, 1.78, 0.629], [2.518, 6.231, 0.629], [1.259, 5.341, 0.629], [0.0, 2.67, 0.629], [1.259, 1.78, 0.629], [0.0, 6.231, 0.629], [0.0, 0.0, 1.888], [3.777, 4.451, 1.888], [0.0, 3.561, 1.888], [3.777, 0.89, 1.888], [2.518, 0.0, 1.888], [1.259, 4.451, 1.888], [2.518, 3.561, 1.888], [1.259, 0.89, 1.888], [1.259, 1.78, 3.147], [0.0, 6.231, 3.147], [1.259, 5.341, 3.147], [0.0, 2.67, 3.147], [3.777, 1.78, 3.147], [2.518, 6.231, 3.147], [3.777, 5.341, 3.147], [2.518, 2.67, 3.147], [5.043, 3.558, 4.4], [2.521, 3.565, 4.4], [1.262, 4.456, 4.409], [5.038, 0.001, 4.41], [2.516, -0.001, 4.406], [3.776, 0.884, 4.405], [1.26, 0.891, 4.409], [3.784, 4.451, 4.406], [-0.002, 2.664, 5.652], [2.519, 2.666, 5.653], [3.776, 1.771, 5.668], [2.525, 6.239, 5.667], [1.27, 5.348, 5.675], [5.04, 6.224, 5.672], [1.259, 1.777, 5.671], [3.778, 5.343, 5.675], [0.002, 3.577, 6.886], [2.515, 3.555, 6.908], [1.259, 4.437, 6.924], [3.775, 4.431, 6.926], [2.519, 0.016, 6.945], [0.002, 7.108, 6.951], [3.788, 0.872, 6.956], [1.252, 0.873, 6.956], [-0.003, 2.668, 8.089], [2.515, 6.172, 8.092], [2.517, 2.632, 8.14], [1.229, 1.798, 8.187], [3.802, 1.794, 8.189], [3.768, 5.341, 8.219], [1.266, 5.337, 8.221], [0.001, 6.203, 8.228], [3.777, 3.376, 9.86], [1.261, 3.38, 9.862], [0.001, 0.704, 9.994], [2.513, 5.871, 10.152], [2.518, 1.338, 11.514], [-0.006, 5.306, 11.6], [0.0, 2.393, 12.496], [2.512, 4.208, 12.576], [1.258, 6.889, 13.63], [3.771, 6.89, 13.637], [2.516, 2.381, 14.436], [-0.005, 4.244, 14.432], [-0.002, 1.542, 15.55], [2.513, 5.107, 15.55], [2.515, 0.708, 16.672], [-0.004, 5.964, 16.676], [1.255, 3.321, 17.465], [3.77, 3.321, 17.466]]}, "structure_relaxed_in_r2scan": {"lattice_angstrom": [[5.035, 0.0, 0.0], [0.0, 7.121, 0.0], [-1.261, -1.172, 29.757]], "species": ["Nb", "Nb", "In", "In", "Nb", "Nb", "Nb", "Nb", "C", "C", "C", "C", "C", "C", "C", "C", "C", "C", "C", "C", "C", "C", "C", "C", "C", "C", "C", "C", "C", "C", "C", "C", "C", "C", "C", "C", "C", "C", "C", "C", "C", "C", "C", "C", "C", "C", "C", "C", "C", "C", "C", "C", "C", "C", "C", "C", "C", "C", "C", "C", "C", "C", "C", "C", "C", "C", "C", "C", "C", "C", "C", "C", "C", "C", "C", "C", "C", "C", "C", "C", "C", "C", "C", "C", "C", "C", "C", "C", "C", "C", "C", "C", "C", "C", "C", "C", "C", "C", "C", "C", "C", "C", "C", "C", "C", "C", "C", "C", "C", "C", "C", "C", "Nb", "Nb", "Nb", "Nb", "In", "In", "Nb", "Nb", "Nb", "Nb", "Nb", "Nb", "In", "In", "Nb", "Nb", "Nb", "Nb"], "cartesian_positions_angstrom": [[3.776, 0.107, -11.23], [1.259, 2.006, -11.238], [1.259, 6.22, -10.341], [3.777, 2.985, -10.258], [3.777, 5.581, -8.906], [1.259, 3.742, -8.798], [2.521, 1.018, -8.553], [-0.004, 1.018, -8.553], [1.258, 5.346, -6.95], [5.044, 6.218, -6.95], [2.508, 6.216, -6.949], [0.028, 2.639, -6.928], [2.489, 2.639, -6.928], [3.776, 1.808, -6.852], [3.776, 5.415, -6.824], [1.258, 1.774, -6.807], [2.513, 3.572, -5.693], [0.004, 3.573, -5.694], [1.259, 4.452, -5.697], [3.776, 4.431, -5.699], [5.036, 0.011, -5.666], [2.518, 0.011, -5.666], [3.777, 0.886, -5.643], [1.259, 0.865, -5.625], [1.258, 5.333, -4.417], [5.032, 6.221, -4.414], [2.519, 6.221, -4.414], [2.518, 2.674, -4.412], [-0.001, 2.675, -4.412], [3.777, 1.787, -4.396], [3.776, 5.331, -4.408], [1.258, 1.784, -4.39], [0.0, 0.0, -3.147], [3.777, 4.451, -3.147], [0.0, 3.561, -3.147], [3.777, 0.89, -3.147], [2.518, 0.0, -3.147], [1.259, 4.451, -3.147], [2.518, 3.561, -3.147], [1.259, 0.89, -3.147], [1.259, 1.78, -1.888], [0.0, 6.231, -1.888], [1.259, 5.341, -1.888], [0.0, 2.67, -1.888], [3.777, 1.78, -1.888], [2.518, 6.231, -1.888], [3.777, 5.341, -1.888], [2.518, 2.67, -1.888], [2.518, 3.561, -0.629], [1.259, 0.89, -0.629], [2.518, 0.0, -0.629], [1.259, 4.451, -0.629], [0.0, 3.561, -0.629], [3.777, 0.89, -0.629], [0.0, 0.0, -0.629], [3.777, 4.451, -0.629], [3.777, 5.341, 0.629], [2.518, 2.67, 0.629], [3.777, 1.78, 0.629], [2.518, 6.231, 0.629], [1.259, 5.341, 0.629], [0.0, 2.67, 0.629], [1.259, 1.78, 0.629], [0.0, 6.231, 0.629], [0.0, 0.0, 1.888], [3.777, 4.451, 1.888], [0.0, 3.561, 1.888], [3.777, 0.89, 1.888], [2.518, 0.0, 1.888], [1.259, 4.451, 1.888], [2.518, 3.561, 1.888], [1.259, 0.89, 1.888], [1.259, 1.78, 3.147], [0.0, 6.231, 3.147], [1.259, 5.341, 3.147], [0.0, 2.67, 3.147], [3.777, 1.78, 3.147], [2.518, 6.231, 3.147], [3.777, 5.341, 3.147], [2.518, 2.67, 3.147], [5.033, 3.559, 4.397], [2.517, 3.565, 4.405], [1.255, 4.452, 4.409], [5.039, -0.001, 4.404], [2.518, -0.0, 4.411], [3.779, 0.882, 4.405], [1.26, 0.886, 4.409], [3.778, 4.453, 4.407], [0.001, 2.666, 5.645], [2.519, 2.663, 5.652], [3.775, 1.772, 5.669], [2.518, 6.236, 5.668], [1.262, 5.352, 5.673], [5.037, 6.237, 5.671], [1.262, 1.775, 5.672], [3.775, 5.351, 5.672], [0.001, 3.587, 6.882], [2.518, 3.567, 6.898], [1.259, 4.442, 6.924], [3.777, 4.442, 6.925], [2.516, 0.017, 6.955], [-0.0, 7.112, 6.954], [3.782, 0.872, 6.953], [1.251, 0.873, 6.952], [-0.002, 2.681, 8.065], [2.516, 6.159, 8.083], [2.516, 2.648, 8.108], [1.229, 1.817, 8.181], [3.803, 1.818, 8.18], [3.784, 5.359, 8.208], [1.247, 5.359, 8.207], [-0.002, 6.228, 8.212], [3.771, 3.43, 9.81], [1.261, 3.431, 9.81], [-0.002, 0.704, 10.055], [2.515, 5.987, 10.166], [2.516, 1.46, 11.514], [-0.003, 5.346, 11.599], [-0.002, 2.435, 12.496], [2.515, 4.336, 12.49], [1.256, 6.99, 13.628], [3.776, 6.99, 13.632], [2.517, 2.475, 14.38], [-0.002, 4.311, 14.413], [-0.001, 1.634, 15.508], [2.516, 5.194, 15.508], [2.517, 0.792, 16.637], [-0.002, 6.076, 16.601], [1.255, 3.4, 17.385], [3.777, 3.399, 17.386]]}}], "run_times": ["structure search with the learned potential PET-MAD, 3 runs (130 to 232 atoms): 867 to 1,450 s each on 16 vCPUs (AMD EPYC).", "r²SCAN relaxation in our DFT code (130 atoms): 336 s on 16 vCPUs (Intel Xeon).", "r²SCAN single point in our DFT code (130 atoms): 444 s on 16 vCPUs (Intel Xeon)."]}